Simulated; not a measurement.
{"title": "Diffusion of Cd through OsAl, by Os vacancies", "series": ["Cd in intermetallic compounds, on a host atom's site", "Guests in OsAl, on the Os site"], "method": "Plane-wave PAW DFT in our DFT code, in a neutral periodic cell of the ideal crystal, of fixed size, at 0 K, with no zero-point energy or spin–orbit coupling. The learned potential PET-MAD-S 1.6 proposed starting structures, and gives none of the values. r²SCAN relaxed them with quicker settings: a 2×2×2 k-mesh, a smearing of 0.2 eV, coarser grids, larger cores for a host's late metals, and plane waves that fade out around 390 eV. r²SCAN's energies are single points at those structures, on a 5×5×5 mesh (interpolated from a coarser one) with that cutoff at 570 eV and a search for lower electronic and magnetic states, and are extrapolated from a smearing of 0.1 eV to none. PBEsol, RPBE and optB86b-vdW gave single points on the coarse mesh, with spin only where r²SCAN has moments and with those structures stretched to each one's own lattice, and take r²SCAN's correction for the mesh.", "search": "The potential found 6 forms and tried 35 paths between them. r²SCAN then made 7 relaxations, screened the saddles that could matter by single points, and made 2 climbing-image elastic bands, from bent starts. No saddle's vibrations were calculated. The search allows one vacancy, within 5.4 Å of the guest, and at most one host atom on a wrong site, so it leaves out clusters of vacancies. This is diffusion through the perfect lattice, while in a real film grain boundaries are often much faster.", "definitions": "The migration barrier is the highest saddle of the lowest path found on which the guest can travel without end, over the defect's lowest form. The pair has to travel as a whole, so the vacancy must also get round the guest, or leave it and come back. A binding energy is positive where the two attract. The activation energies are the highest saddle over the lone guest on its site, with and without the cost of making the vacancy, and hold at low temperature while few guests are paired. But where a vacancy costs less than the binding energy, most guests on these sites are paired in equilibrium, so the one with equilibrium vacancies counts from the pair, and equals the migration barrier. Clusters aren't allowed for. A guest that prefers another sort of site has to pay that difference too. A removed host atom goes to a reservoir at either of two limits. Each is where the host meets that pure element (hexagonal close-packed Os; face-centred cubic Al) or, if that comes first, where the other element's vacancies cost nothing. Each method has its own limits, which are named as in r²SCAN. These are outer bounds, which ignore antisites, the host's other compounds and any that the guest would form. A relaxation volume is by how much the defect would swell a free crystal, and directions are on the conventional cell's three axes.", "known_errors": "Against measurements, the main method's activation energies with equilibrium vacancies, taken at a pure element's chemical potential or midway between the two and not at these records' narrower limits, were 51% off on average (2.25 eV, and at worst 101% too high, for Mo in MoSi₂) for 10 cases in TiC, ZrC, NbC, NiAl, MoSi₂, TiSi₂, CoSi₂ and TiN, and 9 were too high. That misses our mark for the values. The other functionals erred alike. The cell's size and the search's limits explain a part. The rest, which wasn't tested, is probably that real samples are off stoichiometry, and diffuse by clusters of defects or along boundaries. So diffusion in a real film may be many decades faster. The barrier wasn't checked apart from the other terms. In tests, a final mesh 1.6 times as dense moved 9 barriers by 0.01 eV on average (0.4% of their size, and 0.03 eV at most), and 21 vacancies' formation energies by 0.03 eV on average (1.4% of their size, and 0.13 eV at most). Cells of twice the size moved 14 barriers by 0.09 eV on average (3.0% of their size, and 0.39 eV at most), and 12 vacancies' formation energies by 0.07 eV on average (2.3% of their size, and 0.29 eV at most). VASP in our DFT code's place moved 7 barriers by 0.01 eV on average (0.3% of their size, and 0.02 eV at most), and 4 vacancies' formation energies by 0.01 eV on average (0.3% of their size, and 0.02 eV at most). The search can miss a lower path or form. Of 53 routes that a test searched again, twice as hard and with other potentials, 4 ended with a saddle or a resting form over 0.1 eV lower, and 2 with one that much higher, by up to 23% of the barrier. Binding energies are less sure in proportion. The denser mesh moved 7 of them by 0.03 eV on average (9% of their size, and 0.06 eV at most), and the larger cells moved 10 by 0.04 eV (10%, and 0.14 eV at most).", "doubts": ["Some of these results are doubtful; see the notes after them."], "host": {"name": "OsAl", "structure": "CsCl type", "space_group": "Pm-3m (221)", "r²SCAN lattice constants, Å": [2.998, 2.998, 2.998], "r²SCAN bulk modulus, GPa": 253, "supercell": "108 sites, at least 12.72 Å from their images", "formation energy, eV per atom": {"r²SCAN": -0.44, "PBEsol": -0.35, "RPBE": -0.36, "optB86b-vdW": -0.37}, "r²SCAN mean Bader charges, e": {"Os": -2.29, "Al": 2.29}, "r²SCAN chemical potentials, in eV from the pure elements'": {"Os-rich": {"Os": 0.0, "Al": -0.89}, "Al-rich": {"Os": -0.89, "Al": 0.0}}}, "values": {"migration barrier, eV": {"r²SCAN": 3.08, "PBEsol": 3.14, "RPBE": 2.89, "optB86b-vdW": 2.95}, "vacancy's formation energy, eV": {"against pure Os": {"r²SCAN": 1.46, "PBEsol": 1.39, "RPBE": 1.25, "optB86b-vdW": 1.36}, "Os-rich": {"r²SCAN": 1.46, "PBEsol": 1.39, "RPBE": 1.25, "optB86b-vdW": 1.36}, "Al-rich": {"r²SCAN": 0.57, "PBEsol": 0.69, "RPBE": 0.53, "optB86b-vdW": 0.63}}, "activation energy with equilibrium vacancies, eV": {"Os-rich": {"r²SCAN": 4.25, "PBEsol": 4.27, "RPBE": 3.86, "optB86b-vdW": 4.06}, "Al-rich": {"r²SCAN": 3.36, "PBEsol": 3.57, "RPBE": 3.14, "optB86b-vdW": 3.32}}, "binding energy of the lowest pair, eV": {"r²SCAN": 0.3, "PBEsol": 0.26, "RPBE": 0.28, "optB86b-vdW": 0.26}, "activation energy at a fixed concentration of vacancies, eV": {"r²SCAN": 2.79, "PBEsol": 2.88, "RPBE": 2.61, "optB86b-vdW": 2.69}, "r²SCAN binding energy of a pair 5.19 Å apart, partly with the quicker settings, eV": 0.1, "the path's highest hop that moves the guest": {"in which": "the guest moves 3.03 Å", "its top over the lowest pair, eV": {"r²SCAN": 1.85, "PBEsol": 1.87, "RPBE": 1.66, "optB86b-vdW": 1.76}}, "directions": "That barrier is for travel in all three dimensions.", "agreement": "r²SCAN, PBEsol, RPBE and optB86b-vdW put the migration barrier from 2.89 to 3.14 eV, a spread of 8% of r²SCAN's value."}, "rates": {"about": "Each is log₁₀ of a rate in s⁻¹, as ν exp(−E/kT) with that functional's energy. ν is 3 THz, the frequency in a sine-shaped well of the limiting hop's r²SCAN height, length and mass. That leaves out the entropy and the number of equivalent hops, which can add two or more decades, and an error of 0.1 eV is 0.75 decades at 400 °C.", "one pair's passages over the highest saddle": {"100 °C": {"r²SCAN": -29.2, "PBEsol": -30.0, "RPBE": -26.5, "optB86b-vdW": -27.4}, "400 °C": {"r²SCAN": -10.6, "PBEsol": -11.0, "RPBE": -9.1, "optB86b-vdW": -9.6}, "800 °C": {"r²SCAN": -2.0, "PBEsol": -2.3, "RPBE": -1.1, "optB86b-vdW": -1.4}}}, "the lowest form, in r²SCAN": {"form": "The guest is on a site of Os, 0.02 Å from its centre. Empty site: Os (3.0 Å from the guest).", "guest's nearest atoms' distances, Å": {"Al": [2.72, 2.72, 2.72, 2.72, 2.76, 2.76, 2.76, 2.76], "Os": [2.94, 2.94, 2.94, 2.94, 3.0]}, "guest's Bader charge, e": -0.45, "guest's Bader volume, Å³": 18.7, "guest's moment, μB": 0.0, "relaxation volume, Å³": 5.2, "atoms around the guest (x y z from it, Å)": "Al -1.58 1.58 -1.55; Al 1.58 1.58 -1.55; Al 1.58 -1.58 -1.55; Al -1.58 -1.58 -1.55; Al -1.59 -1.59 1.59; Al -1.59 1.59 1.59; Al 1.59 1.59 1.59; Al 1.59 -1.59 1.59; Os -2.94 0.00 0.04; Os 0.00 2.94 0.04; Os 0.00 -2.94 0.04; Os 2.94 0.00 0.04; Os 0.00 0.00 -3.00"}, "the highest saddle, in r²SCAN": {"on a hop in which": "an atom of Os moves 3.04 Å", "that atom's nearest atoms' distances, Å": {"Al": [2.4, 2.4, 2.41, 2.41]}, "guest's nearest atoms' distances, Å": {"Al": [2.71, 2.71, 2.72, 2.72, 2.74, 2.74, 2.75, 2.75], "Os": [2.92, 2.94, 3.0, 3.01, 3.01, 3.33]}, "guest's Bader charge, e": -0.39, "guest's Bader volume, Å³": 17.9, "guest's moment, μB": 0.0, "relaxation volume, Å³": 8.4, "atoms around the guest (x y z from it, Å)": "Al 1.36 -1.75 1.56; Al 1.36 1.75 1.56; Al 1.57 1.58 -1.55; Al 1.57 -1.58 -1.55; Al -1.59 1.60 1.56; Al -1.59 -1.60 1.56; Al -1.61 1.55 -1.60; Al -1.61 -1.55 -1.60; Os 0.00 0.00 2.92; Os 0.03 0.00 -2.94; Os -3.00 0.00 0.01; Os -0.05 3.01 -0.06; Os -0.05 -3.01 -0.06; Os 3.01 0.00 1.43"}, "path": {"about": "Energies here are r²SCAN's with the quicker settings, over form A, which is the lowest with the final ones. These hops can be repeated without end, and each round advances the guest by 2.12 Å along [0 1 -1] on average.", "forms": {"A": {"energy, eV": 0.0, "form": "The guest is on a site of Os, 0.02 Å from its centre. Empty site: Os (3.0 Å from the guest)."}, "B": {"energy, eV": 0.27, "form": "The guest is on a site of Os, 0.01 Å from its centre. Empty site: Os (4.2 Å from the guest)."}}, "hops": [{"from": "A", "to": "B", "in which": "an atom of Os moves 3.04 Å", "top, eV": 3.18}, {"from": "B", "to": "A", "in which": "an atom of Os moves 3.04 Å", "top, eV": 3.18}, {"from": "A", "to": "A", "in which": "the guest moves 3.03 Å", "top, eV": 1.81}]}, "notes_on_the_results": {"doubts": ["A host atom's hop limits the path, and atoms can take wrong sites well under its top. Cycles with two host atoms on wrong sites weren't tried, so the barrier is an upper bound."]}, "run_times": ["r²SCAN relaxation of the perfect supercell, in our DFT code (108 atoms): 31 s on 16 vCPUs (AMD EPYC).", "r²SCAN single points at the full cutoff, on the fine mesh with a search for lower electronic states, and on the coarse mesh, in our DFT code, 6 runs (107 to 108 atoms): 37 to 49 s each on one H100.", "single points in PBEsol, RPBE, optB86b-vdW, in our DFT code, 4 runs (107 to 108 atoms): 16 to 22 s each on one H100.", "relaxations of a reference crystal or molecule in each functional, in our DFT code, 8 runs (1 to 2 atoms): 6 to 29 s each on 8 vCPUs (AMD EPYC, AMD EPYC 9755).", "a search for forms and paths with the learned potential PET-MAD-S 1.6, which only proposes structures (107 atoms): 621 s on 8 vCPUs (AMD EPYC).", "a stretch of the search for the lowest path, which is many r²SCAN relaxations and elastic bands, in our DFT code (107 atoms): 64 s on one H100.", "a search for single sites' forms with the learned potential PET-MAD-S 1.6, which only proposes structures, 2 runs (107 to 108 atoms): 58 to 306 s each on 4 vCPUs (AMD EPYC, Intel Xeon).", "r²SCAN relaxations of one site, in our DFT code, 2 runs (107 to 108 atoms): 28 to 70 s each on 8 vCPUs (AMD EPYC, AMD EPYC 9755)."]}